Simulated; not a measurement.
{"material": "ScIr₂ on GaP(110)", "family": "metallic compounds on III–V and II–VI semiconductors", "design": {"semiconductor": "GaP", "face": "(110)", "contact": "ScIr2"}, "name": "ScIr₂ on GaP(110)", "semiconductor": "GaP", "semiconductor_face": "(110)", "contact": "ScIr2", "contact_structure": "relaxed from COD 2310175", "contact_space_group": "Fd-3m", "spin": "none, so any magnetic order is left out", "terminating_element": null, "segregated_element": null, "method": "Periodic cells of alternating semiconductor and contact, each with two interfaces and its own orientation of the contact, which takes the strain. The learned potential PET-MAD chose each cell's endings and arrangement. Our DFT code then relaxed all but the semiconductor's middle in r²SCAN (PAW, 480 eV). A barrier joins r²SCAN's Fermi level to the bulk's HSE06 band edges through the electrostatic potential in that middle, with spin–orbit coupling in the valence edge. It and the interface energy are means of the cell's two interfaces. The interface energy is against the bulk semiconductor and the strained contact, whose strain energy is the learned potential's, at the chemical potentials given, which are in the middle of any range that is left free, and against the pure element for any added atoms. That with no reservoir has each cell at the potentials that favour it least, of those that the two crystals allow. A relaxation has settled once its forces are under 0.12 eV/Å and the next step promises under 0.03 eV, or once they are under 0.35 eV/Å and two steps have gained under 0.03 eV.", "check_against_measurements": {"summary": "This method failed its comparison with measurements on such contacts. Against 47 published barriers of cleanly laid contacts on III–V crystals, nearly all pure metals and two on an antimony-covered face, it was 0.30 eV off (root mean square), and 0.19 eV too low on average. The difference between two contacts on one crystal was 0.22 eV off, which is worse than the 0.17 eV of predicting none, though the difference between two semiconductors under one metal did beat that. These compounds, the ordered alloys and interface energies are unchecked. So these values are this method's, and aren't known to be a real contact's.", "properties": {}}, "notes": ["every interface is clean and at 0 K; the search lets the outer 3 to 4 Å of each crystal mix, which for a reactive metal can take up most or all of the contact, as that may be only 11 Å thick", "the search is short and can miss the lowest arrangement, and the barriers have no image lowering or band bending", "the k-mesh is shifted to leave out the zone's centre, so states at a band's very edge aren't sampled; a negative barrier means that the Fermi level lies in the band, and its size is rough", "VASP supplied the band edges' small steps from the k-mesh to the true extrema, and the spin–orbit shift"], "caution": "Some of these results are doubtful; see the notes after them.", "electron_barrier_eV": 1.05, "hole_barrier_eV": 1.18, "hse06_band_gap_eV": 2.23, "interface_energy_J_per_m2": 0.22, "interface_energy_with_no_reservoir_J_per_m2": 1.01, "values_are": "means over the cells", "cells_without_a_result": 0, "barrier_standard_error_eV": 0.1, "barrier_standard_error_is": "from the difference between a cell's two interfaces", "chemical_potentials_against_the_elements_eV": {"Ga": -0.53, "P": -0.53, "Sc": -1.24, "Ir": -0.62}, "cells": [{"contact_face": "(100)", "contact_strains_percent": [4.7, -1.2], "area_angstrom2": 84.0, "formula": "Ga48Ir42P52Sc27", "electron_barrier_eV": 0.99, "hole_barrier_eV": 1.25, "interface_energy_J_per_m2": 0.32, "rough_electron_barriers_at_the_semiconductors_upper_and_lower_faces_from_the_field_in_its_middle_eV": [0.71, 1.27], "k_mesh": [6, 2, 1], "largest_force_eV_per_angstrom": 0.029, "relaxation_settled": true, "thickest_mixed_layer_angstrom": 1.5, "contact_atoms": 69, "contact_atoms_over_3.6_angstrom_from_the_semiconductors": 42, "structure_from_the_learned_potential": {"lattice_angstrom": [[0.0, 5.45, 0.0], [-15.415, 0.0, 0.0], [-2.182, -0.235, 37.464]], "species": ["Ir", "Ir", "Ir", "Ir", "Ir", "Ir", "Sc", "Sc", "Sc", "Ir", "Ir", "Ir", "Ir", "Ir", "Ir", "Sc", "Sc", "Sc", "P", "P", "P", "P", "P", "Ga", "Ga", "Sc", "P", "P", "Ga", "P", "Ga", "Ga", "Ga", "P", "Ga", "Ga", "Ga", "P", "Ga", "P", "P", "P", "Ga", "P", "Ga", "P", "Ga", "P", "Ga", "P", "Ga", "P", "Ga", "P", "Ga", "P", "Ga", "P", "Ga", "P", "Ga", "P", "Ga", "P", "Ga", "P", "Ga", "P", "Ga", "P", "Ga", "P", "Ga", "P", "Ga", "P", "Ga", "P", "Ga", "P", "Ga", "P", "Ga", "P", "Ga", "P", "Ga", "P", "Ga", "P", "Ga", "P", "Ga", "P", "Ga", "P", "Ga", "P", "P", "P", "P", "P", "Ga", "Ga", "Ga", "Ga", "Ga", "Ga", "Ga", "Ga", "P", "P", "P", "P", "Sc", "Sc", "Ga", "Ga", "P", "P", "P", "Sc", "Sc", "Sc", "Ir", "Ir", "Ir", "Ir", "Ir", "Ir", "Sc", "Sc", "Sc", "Ir", "Ir", "Ir", "Ir", "Ir", "Ir", "Sc", "Sc", "Sc", "Ir", "Ir", "Ir", "Ir", "Ir", "Ir", "Sc", "Sc", "Sc", "Ir", "Ir", "Ir", "Ir", "Ir", "Ir", "Sc", "Sc", "Sc", "Ir", "Ir", "Ir", "Ir", "Ir", "Ir", "Sc", "Sc", "Sc"], "cartesian_positions_angstrom": [[-11.06, 2.106, -15.322], [-5.903, 2.04, -15.358], [-0.786, 2.252, -15.145], [-8.465, 1.762, -15.342], [-13.642, 1.867, -15.242], [-3.303, 1.702, -15.174], [-4.611, 4.623, -14.621], [-14.947, 4.752, -14.501], [-9.734, 4.677, -14.561], [-7.278, 3.44, -13.614], [-12.274, 0.561, -13.483], [-12.32, 3.302, -13.408], [-2.291, 3.39, -13.258], [-1.782, 0.652, -13.214], [-7.172, 0.794, -13.286], [-4.687, 1.92, -12.826], [-9.974, 1.968, -12.745], [-14.536, 1.948, -12.551], [-5.89, 4.631, -12.142], [-13.684, 4.626, -12.051], [-3.614, 4.888, -12.005], [-10.962, 4.697, -11.98], [-0.494, 4.6, -11.884], [-8.596, 4.804, -11.828], [-1.918, 2.127, -11.286], [-7.382, 2.45, -11.06], [-13.553, 1.464, -9.864], [-9.571, 1.532, -9.775], [-11.565, 5.591, -9.766], [-5.717, 1.287, -9.591], [-3.823, 5.372, -9.609], [-15.373, 5.455, -9.561], [-7.764, 5.334, -9.542], [-1.93, 1.281, -9.239], [-13.458, 2.69, -7.844], [-5.771, 2.657, -7.675], [-9.679, 2.758, -7.752], [-11.572, 4.149, -7.837], [-1.911, 2.809, -7.506], [-3.875, 4.051, -7.677], [-15.373, 4.063, -7.688], [-7.701, 4.038, -7.631], [-11.571, -0.018, -5.821], [-13.456, 1.399, -5.829], [-7.732, 0.019, -5.754], [-9.659, 1.375, -5.817], [-3.866, 0.009, -5.764], [-5.79, 1.345, -5.745], [0.064, 0.015, -5.777], [-1.909, 1.329, -5.712], [-9.634, 2.725, -3.854], [-11.561, 4.088, -3.854], [-5.781, 2.725, -3.854], [-7.708, 4.088, -3.854], [-1.927, 2.725, -3.854], [-3.854, 4.088, -3.854], [-13.488, 2.725, -3.854], [0.0, 4.088, -3.854], [-7.708, 0.0, -1.927], [-9.634, 1.362, -1.927], [-3.854, 0.0, -1.927], [-5.781, 1.362, -1.927], [0.0, 0.0, -1.927], [-1.927, 1.362, -1.927], [-11.561, 0.0, -1.927], [-13.488, 1.362, -1.927], [-5.781, 2.725, 0.0], [-7.708, 4.088, 0.0], [-1.927, 2.725, 0.0], [-3.854, 4.088, 0.0], [-13.488, 2.725, 0.0], [0.0, 4.088, 0.0], [-9.634, 2.725, 0.0], [-11.561, 4.088, 0.0], [-3.854, 0.0, 1.927], [-5.781, 1.362, 1.927], [0.0, 0.0, 1.927], [-1.927, 1.362, 1.927], [-11.561, 0.0, 1.927], [-13.488, 1.362, 1.927], [-7.708, 0.0, 1.927], [-9.634, 1.362, 1.927], [-1.927, 2.725, 3.854], [-3.854, 4.088, 3.854], [-13.488, 2.725, 3.854], [0.0, 4.088, 3.854], [-9.634, 2.725, 3.854], [-11.561, 4.088, 3.854], [-5.781, 2.725, 3.854], [-7.708, 4.088, 3.854], [-0.047, -0.003, 5.767], [-1.944, 1.391, 5.863], [-11.594, 0.016, 5.744], [-13.524, 1.349, 5.771], [-7.675, 0.015, 5.75], [-9.626, 1.335, 5.765], [-3.83, -0.002, 5.762], [-5.758, 1.368, 5.783], [-11.59, 3.999, 7.628], [-0.057, 4.066, 7.685], [-7.659, 4.128, 7.703], [-3.832, 4.125, 7.732], [-9.572, 2.775, 7.601], [-5.733, 2.696, 7.706], [-13.595, 2.652, 7.713], [-1.944, 2.701, 7.878], [-11.43, 5.403, 9.486], [-7.797, 5.607, 9.563], [-3.704, 5.568, 9.59], [-0.182, 5.38, 9.593], [-13.562, 1.148, 9.576], [-9.627, 1.55, 9.591], [-5.737, 1.43, 9.747], [-1.868, 1.552, 10.012], [-11.827, 2.723, 10.345], [-5.847, 3.952, 10.777], [-10.557, 4.636, 11.674], [-3.306, 4.122, 11.634], [-0.266, 4.18, 11.667], [-8.166, 4.545, 11.788], [-13.393, 4.214, 11.814], [-14.352, 1.526, 12.342], [-4.428, 1.462, 12.363], [-9.225, 1.803, 12.447], [-1.636, 2.42, 12.326], [-11.812, 2.882, 13.034], [-6.728, 3.109, 13.106], [-6.831, 5.76, 13.242], [-1.666, 5.276, 13.17], [-12.148, 5.605, 13.333], [-4.301, 4.322, 14.211], [-9.442, 4.412, 14.31], [-14.582, 4.298, 14.252], [-0.356, 1.607, 14.696], [-5.5, 1.703, 14.951], [-10.619, 1.507, 14.922], [-2.891, 1.718, 14.703], [-13.181, 1.869, 15.074], [-8.06, 1.889, 14.99], [-12.029, 4.406, 15.955], [-6.82, 4.484, 15.903], [-1.711, 4.434, 15.875], [-9.209, 0.338, 16.79], [-4.089, 0.393, 16.708], [-14.596, 0.33, 16.685], [-9.499, 3.041, 16.807], [-4.084, 3.057, 16.691], [-14.786, 3.021, 16.779], [-11.959, 1.721, 17.639], [-6.738, 1.724, 17.619], [-1.687, 1.727, 17.625], [-10.691, 4.663, 18.538], [-5.556, 4.539, 18.398], [-0.388, 4.696, 18.656], [-8.127, 4.194, 18.65], [-2.97, 4.337, 18.601], [-13.261, 4.268, 18.476], [-9.36, 1.683, 19.475], [-4.202, 1.705, 19.518], [-14.575, 1.752, 19.511], [-6.584, 2.996, 20.346], [-1.62, 3.13, 20.402], [-11.898, 3.035, 20.295], [-6.763, 0.295, 20.349], [-1.827, 0.438, 20.43], [-12.105, 0.297, 20.368], [-9.404, 4.418, 21.144], [-4.232, 4.425, 21.208], [-14.53, 4.48, 21.273]]}, "structure_relaxed_in_r2scan": {"lattice_angstrom": [[0.0, 5.45, 0.0], [-15.415, 0.0, 0.0], [-2.181, -0.132, 37.493]], "species": ["Ir", "Ir", "Ir", "Ir", "Ir", "Ir", "Sc", "Sc", "Sc", "Ir", "Ir", "Ir", "Ir", "Ir", "Ir", "Sc", "Sc", "Sc", "P", "P", "P", "P", "P", "Ga", "Ga", "Sc", "P", "P", "Ga", "P", "Ga", "Ga", "Ga", "P", "Ga", "Ga", "Ga", "P", "Ga", "P", "P", "P", "Ga", "P", "Ga", "P", "Ga", "P", "Ga", "P", "Ga", "P", "Ga", "P", "Ga", "P", "Ga", "P", "Ga", "P", "Ga", "P", "Ga", "P", "Ga", "P", "Ga", "P", "Ga", "P", "Ga", "P", "Ga", "P", "Ga", "P", "Ga", "P", "Ga", "P", "Ga", "P", "Ga", "P", "Ga", "P", "Ga", "P", "Ga", "P", "Ga", "P", "Ga", "P", "Ga", "P", "Ga", "P", "P", "P", "P", "P", "Ga", "Ga", "Ga", "Ga", "Ga", "Ga", "Ga", "Ga", "P", "P", "P", "P", "Sc", "Sc", "Ga", "Ga", "P", "P", "P", "Sc", "Sc", "Sc", "Ir", "Ir", "Ir", "Ir", "Ir", "Ir", "Sc", "Sc", "Sc", "Ir", "Ir", "Ir", "Ir", "Ir", "Ir", "Sc", "Sc", "Sc", "Ir", "Ir", "Ir", "Ir", "Ir", "Ir", "Sc", "Sc", "Sc", "Ir", "Ir", "Ir", "Ir", "Ir", "Ir", "Sc", "Sc", "Sc", "Ir", "Ir", "Ir", "Ir", "Ir", "Ir", "Sc", "Sc", "Sc"], "cartesian_positions_angstrom": [[-11.024, 2.08, -15.334], [-5.903, 1.989, -15.363], [-0.768, 2.191, -15.146], [-8.482, 1.643, -15.36], [-13.649, 1.895, -15.257], [-3.324, 1.605, -15.17], [-4.648, 4.526, -14.583], [-14.98, 4.709, -14.484], [-9.745, 4.604, -14.54], [-7.315, 3.336, -13.625], [-12.26, 0.535, -13.528], [-12.292, 3.261, -13.447], [-2.337, 3.388, -13.363], [-1.78, 0.635, -13.159], [-7.134, 0.731, -13.322], [-4.652, 1.823, -12.804], [-9.953, 1.926, -12.733], [-14.484, 1.925, -12.53], [-5.929, 4.546, -12.124], [-13.667, 4.594, -12.056], [-3.603, 4.822, -12.003], [-10.985, 4.669, -11.987], [-0.486, 4.582, -11.838], [-8.609, 4.742, -11.878], [-1.747, 2.27, -11.318], [-7.349, 2.45, -11.032], [-13.56, 1.448, -9.836], [-9.574, 1.524, -9.764], [-11.578, 5.564, -9.795], [-5.698, 1.235, -9.608], [-3.783, 5.334, -9.644], [-15.398, 5.461, -9.548], [-7.786, 5.311, -9.597], [-1.946, 1.317, -9.296], [-13.472, 2.701, -7.836], [-5.771, 2.645, -7.712], [-9.675, 2.759, -7.762], [-11.578, 4.15, -7.825], [-1.923, 2.779, -7.517], [-3.872, 4.041, -7.682], [-15.394, 4.061, -7.674], [-7.697, 4.04, -7.651], [-11.572, -0.011, -5.826], [-13.463, 1.4, -5.82], [-7.726, 0.012, -5.772], [-9.655, 1.377, -5.814], [-3.874, -0.0, -5.779], [-5.791, 1.35, -5.753], [0.05, 0.016, -5.778], [-1.921, 1.323, -5.706], [-9.634, 2.725, -3.854], [-11.561, 4.088, -3.854], [-5.781, 2.725, -3.854], [-7.708, 4.088, -3.854], [-1.927, 2.725, -3.854], [-3.854, 4.088, -3.854], [-13.488, 2.725, -3.854], [0.0, 4.088, -3.854], [-7.708, 0.0, -1.927], [-9.634, 1.362, -1.927], [-3.854, 0.0, -1.927], [-5.781, 1.362, -1.927], [0.0, 0.0, -1.927], [-1.927, 1.362, -1.927], [-11.561, 0.0, -1.927], [-13.488, 1.362, -1.927], [-5.781, 2.725, 0.0], [-7.708, 4.088, 0.0], [-1.927, 2.725, 0.0], [-3.854, 4.088, 0.0], [-13.488, 2.725, 0.0], [0.0, 4.088, 0.0], [-9.634, 2.725, 0.0], [-11.561, 4.088, 0.0], [-3.854, 0.0, 1.927], [-5.781, 1.362, 1.927], [0.0, 0.0, 1.927], [-1.927, 1.362, 1.927], [-11.561, 0.0, 1.927], [-13.488, 1.362, 1.927], [-7.708, 0.0, 1.927], [-9.634, 1.362, 1.927], [-1.927, 2.725, 3.854], [-3.854, 4.088, 3.854], [-13.488, 2.725, 3.854], [0.0, 4.088, 3.854], [-9.634, 2.725, 3.854], [-11.561, 4.088, 3.854], [-5.781, 2.725, 3.854], [-7.708, 4.088, 3.854], [-0.036, -0.006, 5.777], [-1.937, 1.385, 5.853], [-11.588, 0.018, 5.756], [-13.517, 1.353, 5.77], [-7.675, 0.011, 5.769], [-9.624, 1.347, 5.776], [-3.83, -0.007, 5.773], [-5.756, 1.37, 5.781], [-11.595, 4.022, 7.646], [-0.041, 4.068, 7.689], [-7.656, 4.125, 7.723], [-3.826, 4.121, 7.726], [-9.588, 2.786, 7.632], [-5.723, 2.692, 7.719], [-13.579, 2.66, 7.718], [-1.934, 2.694, 7.879], [-11.464, 5.409, 9.538], [-7.777, 5.622, 9.583], [-3.667, 5.532, 9.621], [-0.181, 5.364, 9.627], [-13.58, 1.184, 9.592], [-9.637, 1.541, 9.604], [-5.704, 1.423, 9.755], [-1.859, 1.548, 9.997], [-11.82, 2.733, 10.408], [-5.802, 3.952, 10.755], [-10.51, 4.639, 11.724], [-3.288, 4.082, 11.654], [-0.267, 4.178, 11.688], [-8.126, 4.595, 11.792], [-13.349, 4.277, 11.858], [-14.326, 1.566, 12.372], [-4.376, 1.5, 12.339], [-9.247, 1.835, 12.481], [-1.578, 2.371, 12.291], [-11.787, 2.936, 13.117], [-6.807, 3.144, 13.109], [-6.798, 5.82, 13.239], [-1.637, 5.276, 13.182], [-12.13, 5.704, 13.337], [-4.344, 4.377, 14.174], [-9.41, 4.463, 14.315], [-14.561, 4.34, 14.257], [-0.362, 1.645, 14.728], [-5.479, 1.856, 14.93], [-10.619, 1.515, 15.01], [-2.907, 1.716, 14.706], [-13.217, 1.949, 15.075], [-8.055, 1.869, 15.003], [-11.999, 4.449, 15.946], [-6.792, 4.527, 15.955], [-1.722, 4.428, 15.872], [-9.191, 0.383, 16.842], [-4.14, 0.377, 16.658], [-14.616, 0.336, 16.7], [-9.433, 3.091, 16.812], [-4.072, 3.022, 16.766], [-14.788, 3.015, 16.828], [-11.961, 1.748, 17.629], [-6.735, 1.763, 17.636], [-1.681, 1.715, 17.628], [-10.677, 4.688, 18.557], [-5.541, 4.55, 18.43], [-0.37, 4.678, 18.702], [-8.123, 4.225, 18.693], [-2.965, 4.485, 18.596], [-13.241, 4.303, 18.463], [-9.355, 1.719, 19.523], [-4.201, 1.718, 19.541], [-14.581, 1.77, 19.554], [-6.579, 3.004, 20.368], [-1.692, 3.066, 20.311], [-11.914, 3.048, 20.283], [-6.745, 0.337, 20.339], [-1.806, 0.43, 20.483], [-12.09, 0.315, 20.365], [-9.414, 4.457, 21.182], [-4.252, 4.426, 21.256], [-14.536, 4.539, 21.298]]}}, {"contact_face": "(100)", "contact_strains_percent": [4.7, -1.2], "area_angstrom2": 84.0, "formula": "Ga56Ir47P56Sc28", "electron_barrier_eV": 1.07, "hole_barrier_eV": 1.16, "interface_energy_J_per_m2": 0.44, "rough_electron_barriers_at_the_semiconductors_upper_and_lower_faces_from_the_field_in_its_middle_eV": [0.96, 1.19], "k_mesh": [4, 4, 1], "largest_force_eV_per_angstrom": 0.051, "relaxation_settled": true, "thickest_mixed_layer_angstrom": 2.7, "contact_atoms": 75, "contact_atoms_over_3.6_angstrom_from_the_semiconductors": 45, "structure_from_the_learned_potential": {"lattice_angstrom": [[-7.707, 0.0, 0.0], [-3.854, -10.9, 0.0], [-2.548, 2.73, 41.68]], "species": ["Ir", "Ir", "Ir", "Ir", "Ir", "Ir", "Sc", "Sc", "Sc", "Ir", "Ga", "Ir", "Ir", "Ir", "Ir", "Sc", "Sc", "Sc", "P", "P", "Ir", "Ga", "Ga", "P", "P", "Ga", "Ga", "P", "P", "Ga", "P", "Ga", "P", "Ga", "P", "P", "P", "P", "Ga", "Ga", "Ga", "Ga", "Ga", "Ga", "Ga", "Ga", "P", "P", "P", "P", "Ga", "P", "Ga", "P", "Ga", "P", "Ga", "P", "Ga", "P", "Ga", "P", "Ga", "P", "Ga", "P", "Ga", "P", "Ga", "P", "Ga", "P", "Ga", "P", "Ga", "P", "Ga", "P", "Ga", "P", "Ga", "P", "Ga", "P", "Ga", "P", "Ga", "P", "Ga", "P", "Ga", "P", "Ga", "P", "Ga", "P", "Ga", "P", "Ga", "P", "Ga", "P", "Ga", "P", "Ga", "P", "P", "P", "P", "Ga", "P", "Ga", "Ga", "Ga", "Ga", "Ga", "P", "Ga", "Ga", "P", "P", "P", "Sc", "P", "P", "Ga", "Ga", "Ga", "P", "P", "Sc", "Sc", "Sc", "Ir", "Ir", "Ir", "Ir", "Ir", "Ga", "Sc", "Sc", "Sc", "Ir", "Ir", "Ir", "Ir", "Ir", "Ir", "Sc", "Sc", "Sc", "Ir", "Ir", "Ir", "Ir", "Ir", "Ir", "Sc", "Sc", "Sc", "Ir", "Ir", "Ir", "Ir", "Ir", "Ir", "Sc", "Sc", "Sc", "Ir", "Ir", "Ir", "Ir", "Ir", "Ir", "Sc", "Sc", "Sc", "Ir", "Ir", "Ir", "Ir", "Ir", "Ir", "Sc", "Sc", "Sc"], "cartesian_positions_angstrom": [[-2.396, -6.49, -17.407], [-6.186, -2.882, -17.382], [-8.294, -4.648, -17.345], [-6.399, -9.912, -17.224], [-4.284, -8.41, -17.258], [-4.268, -1.094, -17.116], [-9.072, -9.303, -16.662], [-5.111, -5.527, -16.585], [-1.637, -1.714, -16.432], [-6.467, -1.02, -15.536], [-8.362, -6.589, -15.522], [-6.176, -7.784, -15.402], [-2.438, -4.782, -15.369], [-4.533, -2.982, -15.283], [-4.731, -10.038, -15.106], [-7.447, -3.628, -15.032], [-3.366, -7.527, -14.87], [-3.85, -0.473, -14.351], [-10.245, -10.063, -14.222], [-2.367, -2.931, -13.969], [-8.52, -8.694, -13.977], [-0.542, -1.123, -13.714], [-6.516, -6.131, -13.577], [-6.203, -9.196, -13.537], [-5.515, -3.949, -13.347], [-3.578, -5.224, -13.242], [-9.436, -8.196, -11.675], [-3.953, -1.178, -11.636], [-7.544, -6.747, -11.542], [-2.152, -2.646, -11.489], [-3.699, -6.875, -11.546], [-5.687, -8.21, -11.435], [-7.811, -1.46, -11.474], [-5.769, -2.638, -11.405], [-9.623, -9.501, -9.691], [-1.955, -4.118, -9.663], [-5.729, -4.091, -9.574], [-5.773, -9.564, -9.561], [-3.882, 0.012, -9.645], [-7.694, 0.029, -9.632], [-7.671, -5.389, -9.617], [-3.835, -5.499, -9.581], [-1.921, -2.718, -7.734], [-9.632, -8.178, -7.726], [-5.747, -2.72, -7.663], [-5.793, -8.169, -7.668], [-7.716, -6.8, -7.717], [-7.683, -1.368, -7.723], [-3.838, -1.346, -7.71], [-3.858, -6.836, -7.668], [-7.713, -5.447, -5.777], [-9.628, -9.54, -5.795], [-3.844, -5.439, -5.766], [-5.778, -9.544, -5.766], [-3.848, -0.001, -5.777], [-5.779, -4.096, -5.764], [0.007, -0.004, -5.786], [-1.922, -4.075, -5.797], [-5.781, -2.725, -3.854], [-7.708, -6.812, -3.854], [-1.927, -2.725, -3.854], [-3.854, -6.812, -3.854], [-5.781, -8.175, -3.854], [-3.854, -1.362, -3.854], [-9.634, -8.175, -3.854], [-7.708, -1.362, -3.854], [-3.854, 0.0, -1.927], [-5.781, -4.088, -1.927], [0.0, 0.0, -1.927], [-1.927, -4.088, -1.927], [-3.854, -5.45, -1.927], [-5.781, -9.538, -1.927], [-7.708, -5.45, -1.927], [-9.634, -9.538, -1.927], [-5.781, -8.175, 0.0], [-3.854, -1.362, 0.0], [-9.634, -8.175, 0.0], [-7.708, -1.362, 0.0], [-1.927, -2.725, 0.0], [-3.854, -6.812, 0.0], [-5.781, -2.725, 0.0], [-7.708, -6.812, 0.0], [-3.854, -5.45, 1.927], [-5.781, -9.538, 1.927], [-7.708, -5.45, 1.927], [-9.634, -9.538, 1.927], [-7.708, 0.0, 1.927], [-1.927, -4.088, 1.927], [-3.854, 0.0, 1.927], [-5.781, -4.088, 1.927], [-1.927, -2.725, 3.854], [-3.854, -6.812, 3.854], [-5.781, -2.725, 3.854], [-7.708, -6.812, 3.854], [-9.634, -8.175, 3.854], [-7.708, -1.362, 3.854], [-5.781, -8.175, 3.854], [-3.854, -1.362, 3.854], [-7.706, -0.014, 5.796], [-1.913, -4.084, 5.761], [-3.898, 0.015, 5.754], [-5.765, -4.097, 5.796], [-7.689, -5.438, 5.759], [-9.661, -9.528, 5.786], [-3.842, -5.449, 5.764], [-5.796, -9.559, 5.794], [-7.713, -6.826, 7.657], [-3.849, -6.834, 7.673], [-3.923, -1.341, 7.668], [-2.007, -2.631, 7.598], [-7.66, -1.43, 7.774], [-5.77, -8.168, 7.703], [-9.602, -8.192, 7.728], [-5.759, -2.819, 7.773], [-7.446, 0.175, 9.511], [-7.884, -5.504, 9.532], [-2.115, -3.984, 9.478], [-3.971, -5.53, 9.593], [-3.832, -0.027, 9.61], [-5.672, -9.638, 9.559], [-9.444, -9.362, 9.732], [-5.923, -4.153, 9.8], [-7.892, -2.798, 10.969], [-4.098, -1.377, 11.526], [-3.396, -6.664, 11.591], [-2.967, -3.387, 11.737], [-5.138, -9.278, 11.778], [-8.714, -5.755, 11.844], [-7.259, -0.242, 11.989], [-7.027, -7.372, 12.273], [-9.478, -8.636, 12.452], [-5.881, -4.872, 12.802], [-2.073, -0.913, 13.086], [-4.742, -7.421, 13.307], [-8.63, -3.704, 13.268], [-5.069, -0.311, 13.397], [-3.172, -5.221, 13.418], [-6.808, -9.243, 13.685], [-6.842, -1.957, 13.7], [-3.889, -9.916, 14.552], [-7.876, -6.516, 14.652], [-4.009, -2.893, 14.726], [-2.846, -7.218, 15.215], [-6.884, -3.831, 15.292], [-8.947, -9.327, 15.267], [-3.219, -0.251, 15.443], [-4.977, -5.704, 15.387], [-1.142, -2.08, 15.395], [-2.023, -4.713, 16.357], [-5.921, -1.005, 16.327], [-5.927, -8.349, 16.26], [-8.705, -7.468, 17.096], [-4.93, -3.72, 17.127], [-1.057, -0.052, 16.979], [-10.79, -9.064, 17.15], [-6.872, -5.498, 17.234], [-2.876, -1.964, 17.343], [-3.996, -6.534, 18.014], [-7.788, -2.852, 18.086], [-7.81, -10.158, 18.097], [-6.787, -7.499, 18.862], [-3.049, -3.981, 18.938], [-6.789, -0.19, 18.821], [-4.967, -9.414, 19.038], [-8.792, -5.754, 19.036], [-4.861, -2.036, 19.105], [-5.893, -4.726, 19.86], [-2.022, -1.078, 19.898], [-9.777, -8.323, 19.844], [-4.81, -7.363, 20.601], [-8.682, -3.721, 20.614], [-4.952, 0.033, 20.714], [-6.835, -9.082, 20.88], [-2.88, -5.55, 20.956], [-6.818, -1.834, 20.869], [-7.847, -6.535, 21.719], [-3.971, -2.904, 21.647], [-3.976, -10.153, 21.657], [-3.062, -7.59, 22.538], [-6.848, -3.859, 22.503], [-2.98, -0.201, 22.484], [-8.722, -9.206, 22.737], [-4.996, -5.73, 22.564], [-1.113, -2.072, 22.607], [-1.986, -4.625, 23.414], [-5.821, -0.964, 23.45], [-5.917, -8.369, 23.467]]}, "structure_relaxed_in_r2scan": {"lattice_angstrom": [[-7.707, 0.0, 0.0], [-3.854, -10.9, 0.0], [-2.554, 2.759, 41.703]], "species": ["Ir", "Ir", "Ir", "Ir", "Ir", "Ir", "Sc", "Sc", "Sc", "Ir", "Ga", "Ir", "Ir", "Ir", "Ir", "Sc", "Sc", "Sc", "P", "P", "Ir", "Ga", "Ga", "P", "P", "Ga", "Ga", "P", "P", "Ga", "P", "Ga", "P", "Ga", "P", "P", "P", "P", "Ga", "Ga", "Ga", "Ga", "Ga", "Ga", "Ga", "Ga", "P", "P", "P", "P", "Ga", "P", "Ga", "P", "Ga", "P", "Ga", "P", "Ga", "P", "Ga", "P", "Ga", "P", "Ga", "P", "Ga", "P", "Ga", "P", "Ga", "P", "Ga", "P", "Ga", "P", "Ga", "P", "Ga", "P", "Ga", "P", "Ga", "P", "Ga", "P", "Ga", "P", "Ga", "P", "Ga", "P", "Ga", "P", "Ga", "P", "Ga", "P", "Ga", "P", "Ga", "P", "Ga", "P", "Ga", "P", "P", "P", "P", "Ga", "P", "Ga", "Ga", "Ga", "Ga", "Ga", "P", "Ga", "Ga", "P", "P", "P", "Sc", "P", "P", "Ga", "Ga", "Ga", "P", "P", "Sc", "Sc", "Sc", "Ir", "Ir", "Ir", "Ir", "Ir", "Ga", "Sc", "Sc", "Sc", "Ir", "Ir", "Ir", "Ir", "Ir", "Ir", "Sc", "Sc", "Sc", "Ir", "Ir", "Ir", "Ir", "Ir", "Ir", "Sc", "Sc", "Sc", "Ir", "Ir", "Ir", "Ir", "Ir", "Ir", "Sc", "Sc", "Sc", "Ir", "Ir", "Ir", "Ir", "Ir", "Ir", "Sc", "Sc", "Sc", "Ir", "Ir", "Ir", "Ir", "Ir", "Ir", "Sc", "Sc", "Sc"], "cartesian_positions_angstrom": [[-2.43, -6.494, -17.411], [-6.184, -2.93, -17.392], [-8.3, -4.647, -17.381], [-6.404, -9.968, -17.223], [-4.318, -8.398, -17.282], [-4.255, -1.098, -17.168], [-9.019, -9.326, -16.689], [-5.083, -5.531, -16.565], [-1.7, -1.672, -16.355], [-6.436, -1.0, -15.581], [-8.354, -6.532, -15.535], [-6.226, -7.802, -15.421], [-2.455, -4.769, -15.39], [-4.539, -2.938, -15.296], [-4.778, -10.012, -15.074], [-7.44, -3.638, -15.064], [-3.347, -7.528, -14.936], [-3.917, -0.48, -14.238], [-10.281, -10.033, -14.319], [-2.342, -2.913, -13.984], [-8.538, -8.689, -14.017], [-0.469, -1.116, -13.735], [-6.592, -6.069, -13.629], [-6.25, -9.217, -13.508], [-5.516, -3.919, -13.359], [-3.677, -5.306, -13.317], [-9.404, -8.209, -11.705], [-3.982, -1.191, -11.599], [-7.523, -6.742, -11.553], [-2.173, -2.657, -11.52], [-3.676, -6.891, -11.558], [-5.672, -8.202, -11.459], [-7.839, -1.459, -11.473], [-5.809, -2.647, -11.404], [-9.614, -9.495, -9.697], [-1.955, -4.117, -9.668], [-5.728, -4.106, -9.577], [-5.765, -9.554, -9.569], [-3.875, 0.023, -9.63], [-7.688, 0.035, -9.649], [-7.677, -5.397, -9.633], [-3.826, -5.512, -9.604], [-1.916, -2.716, -7.744], [-9.632, -8.172, -7.733], [-5.745, -2.725, -7.675], [-5.791, -8.167, -7.677], [-7.715, -6.798, -7.72], [-7.676, -1.366, -7.731], [-3.836, -1.35, -7.707], [-3.856, -6.832, -7.674], [-7.711, -5.449, -5.784], [-9.628, -9.538, -5.795], [-3.842, -5.44, -5.773], [-5.777, -9.543, -5.768], [-3.848, 0.0, -5.779], [-5.776, -4.094, -5.763], [0.008, -0.006, -5.793], [-1.919, -4.074, -5.796], [-5.781, -2.725, -3.854], [-7.708, -6.812, -3.854], [-1.927, -2.725, -3.854], [-3.854, -6.812, -3.854], [-5.781, -8.175, -3.854], [-3.854, -1.362, -3.854], [-9.634, -8.175, -3.854], [-7.708, -1.362, -3.854], [-3.854, 0.0, -1.927], [-5.781, -4.088, -1.927], [0.0, 0.0, -1.927], [-1.927, -4.088, -1.927], [-3.854, -5.45, -1.927], [-5.781, -9.538, -1.927], [-7.708, -5.45, -1.927], [-9.634, -9.538, -1.927], [-5.781, -8.175, 0.0], [-3.854, -1.362, 0.0], [-9.634, -8.175, 0.0], [-7.708, -1.362, 0.0], [-1.927, -2.725, 0.0], [-3.854, -6.812, 0.0], [-5.781, -2.725, 0.0], [-7.708, -6.812, 0.0], [-3.854, -5.45, 1.927], [-5.781, -9.538, 1.927], [-7.708, -5.45, 1.927], [-9.634, -9.538, 1.927], [-7.708, 0.0, 1.927], [-1.927, -4.088, 1.927], [-3.854, 0.0, 1.927], [-5.781, -4.088, 1.927], [-1.927, -2.725, 3.854], [-3.854, -6.812, 3.854], [-5.781, -2.725, 3.854], [-7.708, -6.812, 3.854], [-9.634, -8.175, 3.854], [-7.708, -1.362, 3.854], [-5.781, -8.175, 3.854], [-3.854, -1.362, 3.854], [-7.702, -0.007, 5.801], [-1.908, -4.081, 5.768], [-3.888, 0.027, 5.749], [-5.76, -4.095, 5.794], [-7.685, -5.439, 5.775], [-9.653, -9.515, 5.787], [-3.838, -5.444, 5.766], [-5.789, -9.541, 5.801], [-7.7, -6.799, 7.7], [-3.842, -6.82, 7.677], [-3.91, -1.337, 7.647], [-1.987, -2.627, 7.618], [-7.647, -1.425, 7.754], [-5.763, -8.158, 7.732], [-9.595, -8.166, 7.728], [-5.745, -2.815, 7.78], [-7.439, 0.14, 9.52], [-7.868, -5.484, 9.613], [-2.101, -3.98, 9.493], [-3.94, -5.538, 9.626], [-3.812, -0.012, 9.57], [-5.655, -9.644, 9.563], [-9.445, -9.375, 9.709], [-5.886, -4.114, 9.822], [-7.919, -2.852, 11.008], [-3.998, -1.309, 11.511], [-3.333, -6.713, 11.596], [-3.005, -3.37, 11.745], [-5.223, -9.35, 11.824], [-8.703, -5.789, 11.924], [-7.236, -0.281, 12.004], [-6.988, -7.411, 12.257], [-9.418, -8.662, 12.381], [-5.885, -4.882, 12.798], [-2.041, -0.954, 13.137], [-4.714, -7.434, 13.258], [-8.692, -3.716, 13.348], [-5.065, -0.345, 13.365], [-3.174, -5.208, 13.459], [-6.827, -9.242, 13.76], [-6.85, -1.986, 13.67], [-3.869, -9.914, 14.523], [-7.838, -6.61, 14.665], [-4.052, -2.928, 14.747], [-2.836, -7.273, 15.183], [-6.856, -3.86, 15.265], [-8.97, -9.374, 15.318], [-3.221, -0.303, 15.448], [-5.027, -5.756, 15.368], [-1.055, -2.032, 15.447], [-2.014, -4.746, 16.291], [-5.959, -1.021, 16.334], [-5.917, -8.37, 16.269], [-8.78, -7.487, 17.146], [-4.958, -3.79, 17.166], [-1.158, -0.082, 17.11], [-10.839, -9.106, 17.14], [-6.928, -5.532, 17.223], [-2.89, -2.05, 17.299], [-4.01, -6.528, 17.984], [-7.773, -2.881, 18.101], [-7.829, -10.151, 18.083], [-6.792, -7.516, 18.848], [-3.043, -3.999, 18.936], [-6.782, -0.191, 18.838], [-4.936, -9.382, 19.093], [-8.808, -5.753, 19.052], [-4.844, -2.016, 19.067], [-5.9, -4.733, 19.867], [-2.029, -1.068, 19.894], [-9.785, -8.318, 19.855], [-4.858, -7.311, 20.622], [-8.666, -3.727, 20.625], [-4.927, 0.01, 20.737], [-6.832, -9.056, 20.898], [-2.91, -5.487, 20.992], [-6.795, -1.836, 20.854], [-7.846, -6.522, 21.741], [-4.005, -2.88, 21.671], [-3.975, -10.151, 21.692], [-3.051, -7.561, 22.493], [-6.852, -3.828, 22.52], [-2.975, -0.171, 22.493], [-8.753, -9.18, 22.696], [-5.008, -5.703, 22.584], [-1.111, -2.028, 22.568], [-1.951, -4.564, 23.462], [-5.836, -0.916, 23.517], [-5.916, -8.37, 23.513]]}}, {"contact_face": "(110)", "contact_strains_percent": [4.7, 4.7], "area_angstrom2": 42.0, "formula": "Ga27Ir18P27Sc13", "electron_barrier_eV": 1.1, "hole_barrier_eV": 1.13, "interface_energy_J_per_m2": -0.11, "rough_electron_barriers_at_the_semiconductors_upper_and_lower_faces_from_the_field_in_its_middle_eV": [1.16, 1.04], "k_mesh": [6, 4, 1], "largest_force_eV_per_angstrom": 0.065, "relaxation_settled": true, "thickest_mixed_layer_angstrom": 2.2, "contact_atoms": 31, "contact_atoms_over_3.6_angstrom_from_the_semiconductors": 18, "structure_from_the_learned_potential": {"lattice_angstrom": [[0.0, 5.45, 0.0], [-7.707, 0.0, 0.0], [-0.444, -1.762, 38.407]], "species": ["Sc", "Sc", "Ir", "Ir", "Ir", "Ir", "P", "Sc", "Sc", "Ga", "P", "Ga", "Ga", "P", "Ga", "P", "P", "Ga", "Ga", "Ga", "P", "P", "Ga", "P", "Ga", "P", "Ga", "P", "Ga", "P", "Ga", "P", "Ga", "P", "Ga", "P", "Ga", "P", "Ga", "P", "Ga", "P", "Ga", "P", "Ga", "P", "Ga", "P", "Ga", "P", "P", "P", "Ga", "Ga", "Ga", "P", "Ga", "P", "Sc", "Ga", "P", "Ga", "Sc", "Sc", "P", "Ir", "Ir", "Ir", "Ir", "Sc", "Sc", "Ir", "Ir", "Sc", "Sc", "Ir", "Ir", "Ir", "Ir", "Sc", "Sc", "Ir", "Ir", "Ir", "Ir"], "cartesian_positions_angstrom": [[-1.978, 1.293, -15.955], [-0.168, 4.042, -15.894], [-5.024, 3.166, -15.692], [-4.797, 0.452, -15.686], [-2.972, 4.522, -14.181], [-6.792, 1.688, -14.13], [-1.349, 2.628, -13.773], [-3.875, 1.768, -13.517], [-5.801, 4.578, -13.475], [-0.885, 5.541, -13.298], [-3.79, 4.117, -11.848], [-6.253, 2.306, -11.771], [-1.824, 2.849, -11.399], [-7.666, 4.242, -11.363], [-3.852, 5.411, -9.764], [-5.751, 1.388, -9.653], [-1.914, 1.333, -9.618], [-7.653, 5.493, -9.444], [-1.948, 2.716, -7.693], [-5.752, 2.747, -7.707], [-3.844, 4.11, -7.769], [-0.002, 4.057, -7.627], [-3.851, -0.005, -5.792], [-5.767, 1.363, -5.794], [0.006, 0.011, -5.748], [-1.933, 1.356, -5.776], [-1.927, 2.725, -3.854], [-3.854, 4.088, -3.854], [-5.781, 2.725, -3.854], [0.0, 4.088, -3.854], [0.0, 0.0, -1.927], [-1.927, 1.362, -1.927], [-3.854, 0.0, -1.927], [-5.781, 1.362, -1.927], [-5.781, 2.725, 0.0], [0.0, 4.088, 0.0], [-1.927, 2.725, 0.0], [-3.854, 4.088, 0.0], [-3.854, 0.0, 1.927], [-5.781, 1.362, 1.927], [0.0, 0.0, 1.927], [-1.927, 1.362, 1.927], [-1.927, 2.725, 3.854], [-3.854, 4.088, 3.854], [-5.781, 2.725, 3.854], [0.0, 4.088, 3.854], [0.012, -0.02, 5.787], [-1.92, 1.345, 5.762], [-3.871, 0.017, 5.762], [-5.794, 1.366, 5.8], [-3.882, 4.094, 7.677], [-7.698, 4.084, 7.751], [-1.96, 2.762, 7.625], [-5.762, 2.654, 7.771], [-0.032, 5.599, 9.588], [-2.001, 1.453, 9.572], [-3.727, 5.29, 9.716], [-5.705, 1.346, 9.862], [-5.604, 3.686, 11.266], [-2.712, 2.983, 11.235], [-0.393, 4.356, 11.56], [-5.39, 1.164, 12.935], [-2.506, 5.174, 13.054], [-0.604, 2.289, 13.14], [-4.97, 4.224, 13.604], [-3.357, 2.411, 13.598], [-7.307, 5.182, 13.679], [-1.38, 3.733, 15.287], [-1.622, 0.998, 15.283], [-6.238, 2.849, 15.525], [-4.36, 5.576, 15.652], [-7.261, 5.329, 16.424], [-3.435, 2.597, 16.42], [-2.297, 5.07, 17.834], [-0.604, 2.358, 17.78], [-5.209, 4.14, 17.828], [-5.523, 1.441, 17.83], [-3.398, 2.589, 18.98], [-7.275, 5.281, 19.004], [-6.233, 2.768, 20.237], [-4.484, 5.502, 20.196], [-1.654, 0.988, 20.203], [-1.318, 3.691, 20.204], [-7.307, 5.29, 21.579], [-3.404, 2.521, 21.566]]}, "structure_relaxed_in_r2scan": {"lattice_angstrom": [[0.0, 5.45, 0.0], [-7.707, 0.0, 0.0], [-0.382, -1.73, 38.404]], "species": ["Sc", "Sc", "Ir", "Ir", "Ir", "Ir", "P", "Sc", "Sc", "Ga", "P", "Ga", "Ga", "P", "Ga", "P", "P", "Ga", "Ga", "Ga", "P", "P", "Ga", "P", "Ga", "P", "Ga", "P", "Ga", "P", "Ga", "P", "Ga", "P", "Ga", "P", "Ga", "P", "Ga", "P", "Ga", "P", "Ga", "P", "Ga", "P", "Ga", "P", "Ga", "P", "P", "P", "Ga", "Ga", "Ga", "P", "Ga", "P", "Sc", "Ga", "P", "Ga", "Sc", "Sc", "P", "Ir", "Ir", "Ir", "Ir", "Sc", "Sc", "Ir", "Ir", "Sc", "Sc", "Ir", "Ir", "Ir", "Ir", "Sc", "Sc", "Ir", "Ir", "Ir", "Ir"], "cartesian_positions_angstrom": [[-1.95, 1.233, -15.953], [-0.198, 3.998, -15.862], [-5.053, 3.221, -15.68], [-4.822, 0.472, -15.715], [-3.032, 4.601, -14.14], [-6.796, 1.668, -14.143], [-1.363, 2.62, -13.791], [-3.897, 1.82, -13.567], [-5.817, 4.586, -13.492], [-0.863, 5.479, -13.315], [-3.769, 4.134, -11.868], [-6.222, 2.296, -11.787], [-1.828, 2.846, -11.422], [-7.648, 4.205, -11.379], [-3.851, 5.407, -9.777], [-5.742, 1.387, -9.649], [-1.91, 1.328, -9.629], [-7.642, 5.49, -9.475], [-1.946, 2.72, -7.71], [-5.749, 2.747, -7.717], [-3.842, 4.114, -7.767], [0.002, 4.061, -7.643], [-3.849, -0.003, -5.798], [-5.768, 1.367, -5.793], [0.006, 0.01, -5.758], [-1.93, 1.363, -5.78], [-1.927, 2.725, -3.854], [-3.854, 4.088, -3.854], [-5.781, 2.725, -3.854], [0.0, 4.088, -3.854], [0.0, 0.0, -1.927], [-1.927, 1.362, -1.927], [-3.854, 0.0, -1.927], [-5.781, 1.362, -1.927], [-5.781, 2.725, 0.0], [0.0, 4.088, 0.0], [-1.927, 2.725, 0.0], [-3.854, 4.088, 0.0], [-3.854, 0.0, 1.927], [-5.781, 1.362, 1.927], [0.0, 0.0, 1.927], [-1.927, 1.362, 1.927], [-1.927, 2.725, 3.854], [-3.854, 4.088, 3.854], [-5.781, 2.725, 3.854], [0.0, 4.088, 3.854], [-0.0, -0.026, 5.794], [-1.93, 1.344, 5.766], [-3.881, 0.008, 5.778], [-5.805, 1.362, 5.793], [-3.897, 4.084, 7.69], [-7.721, 4.083, 7.748], [-1.977, 2.745, 7.65], [-5.785, 2.658, 7.771], [-0.047, 5.587, 9.605], [-2.035, 1.424, 9.595], [-3.772, 5.261, 9.747], [-5.719, 1.34, 9.828], [-5.653, 3.589, 11.358], [-2.716, 2.955, 11.271], [-0.42, 4.294, 11.556], [-5.432, 1.223, 12.971], [-2.502, 5.177, 13.066], [-0.592, 2.283, 13.207], [-4.962, 4.303, 13.592], [-3.355, 2.427, 13.656], [-7.349, 5.145, 13.636], [-1.329, 3.724, 15.338], [-1.611, 0.964, 15.307], [-6.173, 2.961, 15.52], [-4.345, 5.674, 15.649], [-7.21, 5.377, 16.448], [-3.367, 2.624, 16.493], [-2.24, 5.089, 17.825], [-0.58, 2.35, 17.758], [-5.164, 4.206, 17.825], [-5.47, 1.506, 17.848], [-3.369, 2.682, 19.026], [-7.248, 5.289, 18.989], [-6.18, 2.829, 20.246], [-4.47, 5.553, 20.23], [-1.622, 0.979, 20.204], [-1.257, 3.687, 20.221], [-7.216, 5.404, 21.515], [-3.357, 2.506, 21.566]]}}], "notes_on_the_results": {"notes": ["in cell 1 the two interfaces together are rich in the semiconductor's anions, as the search could choose among a face's endings and add atoms; a real contact with fewer to draw on could have another barrier", "in 2 of its 3 cells the two crystals have mixed, so the interface isn't abrupt: the barrier there is that of the mixed layer found, and not of the contact's own crystal and face, and the interface energy includes the heat of that reaction, as far as this thin cell and short search let it go", "the search could add or remove atoms at the chemical potentials given, as if from a reservoir, and the interface energy includes what that gained; had the two crystals been their only source, with pure elements left over, the same cells would give 1.01 J/m², or less if those elements reacted in turn"]}, "run_times": ["structure search with the learned potential PET-MAD, 3 runs (85 to 187 atoms): 548 to 935 s each on 16 vCPUs (AMD EPYC, Intel Xeon).", "r²SCAN relaxation in our DFT code, 3 runs (85 to 187 atoms): 149 to 1,072 s each on 16 vCPUs (AMD EPYC, Intel Xeon).", "r²SCAN single point in our DFT code (169 atoms): 1,781 s on 16 vCPUs (Intel Xeon).", "r²SCAN single point in our DFT code (187 atoms): 309 s on 60 vCPUs (Intel Xeon).", "r²SCAN single point in our DFT code (85 atoms): 88 s on 16 vCPUs (AMD EPYC)."]}